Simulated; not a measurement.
{"formula": "LuZrSb", "space_group": "I4/mmm", "property": "surface energy and work function", "of": {"face": "(1 1 0)", "termination": "half a plane of Zr, with LuSb at 1.50 Å beneath it as cut"}, "method": {"name": "r²SCAN on a slab", "program": "dft", "known_error": "In our r²SCAN tests on four faces of Fe and Ni, work functions were 0.25 to 1.0 eV too low, and Fe's mean surface energy matched measurement; other magnets' are untested."}, "notes": ["The slab was started in the crystal's magnetic order, and no other was tried at the face.", "The surface stress is rough: in our test on one face of a metal, it went from 0.8 to 1.9 N/m with the mesh and the thickness.", "The cut leaves half of one plane on each side, and a face that ends in a whole plane can have very different values.", "The cut breaks 8.2 Lu–Sb (3.06 Å), 8.2 Lu–Zr (3.55 Å), 8.2 Zr–Sb (3.07 Å) and 4.1 Zr–Zr (3.00 Å) bonds per nm², for the two new faces together.", "The slab is bare and stoichiometric. A learned potential (PET-OMat) chose its cut and starting positions, from which r²SCAN relaxed it. A reconstruction may have been missed, and no other thickness was tried.", "The values leave out spin–orbit coupling.", "The remaining notes are on the crystal's structure and ground state.", "A real form can lie above another if it is made at high pressure or temperature. DFT can also misrank two forms, as r²SCAN puts rutile above anatase, and hcp Co above bcc."], "caution": "Some of these results are doubtful; see the notes after them.", "values": {"surface_energy_J_per_m2": 1.25, "work_function_eV": 3.51, "tensile_surface_stress_averaged_over_directions_N_per_m": 1.2, "outer_atoms_move_out_from_slab_middle_A": {"Zr": -0.21}}, "structure": {"cell": {"a": 4.239, "c": 16.272}, "sites": [["Lu", "4e", 0, 0, 0.1751], ["Zr", "4c", 0, 0.5, 0], ["Sb", "4e", 0, 0, 0.3636]], "relaxed_in": "r²SCAN", "starting_structure": "a calculated one from the Materials Project", "slab": {"atoms": 48, "thickness_A": 12.0, "surface_cell": {"a": 5.99, "b": 16.27, "gamma": 90.0}}}, "ground_state": {"method": "r²SCAN", "program": "dft", "energy_above_hull_meV_per_atom": 12, "magnetic_order": "ferromagnetic", "kind_of_order_is_decided_in_this_method": false}, "notes_on_the_results": {"notes": ["Those differ slightly, which adds to the error of any difference between the runs, and can by itself fail a check.", "Another cut of this face gives 1.25 J/m², as the mean of its two sides.", "The remaining notes are on the crystal's structure and ground state.", "The crystal lies 12 meV per atom above another structure of this formula, one from our own calculations in space group P4/nmm.", "DFT often gives a metal weak moments that the real one lacks, so this one's may not be real."]}, "run_times": {"this_property": ["The learned potential PET-OMat, first guess at the structure, which DFT may not use (6 atoms): 11 s on 4 vCPUs (Intel Xeon).", "The learned potential PET-OMat, screening and relaxations of candidate slabs, 3 runs (at most 96 atoms): from 31 s (1 face) to 2.0 min (12 faces) on 16 vCPUs (AMD EPYC), summing to 3.1 min.", "r²SCAN relaxation in a fixed cell, 5 runs (spin-polarised, cell with vacuum, 5 steps): from 32 s (12 atoms, 81 k-points) to 10 min (36 atoms, 25 k-points) on 16 vCPUs (AMD EPYC), summing to 22 min.", "r²SCAN single point, 2 runs: 33 s (12 atoms, 169 k-points, cell with vacuum) and 55 s (6 atoms, 1,352 k-points) on 4 vCPUs (AMD EPYC).", "r²SCAN single point, 11 runs (spin-polarised): from 48 s (6 atoms, 1,352 k-points) to 11 min (36 atoms, 52 k-points, cell with vacuum) on 16 vCPUs (AMD EPYC), summing to 54 min.", "r²SCAN relaxation in a fixed cell, 2 runs (spin-polarised, cell with vacuum): 14 min (18 atoms, 45 k-points, 4 steps) and 56 min (36 atoms, 27 k-points, 7 steps) on 16 vCPUs (AMD EPYC).", "Together these used 40 vCPU-hours.", "These runs were for 6 cuts of its faces together."]}}